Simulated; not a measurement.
{"formula": "YZr2Al", "space_group": "Cmcm", "property": "Bader charges", "method": {"name": "r²SCAN, with Bader's analysis of the density", "program": "our DFT code", "known_error": "In our tests on over 100 crystals, our DFT code's and VASP's mean charges of an element differed by 0.01 e in the median, and by about 0.3 e at most, in perchlorates, where our DFT code's match a calculation with all the electrons."}, "notes": ["Sites are numbered by element in the order of the structure's list, and are given only where an element's atoms differ by 0.05 e or more.", "A Bader charge is not an oxidation state: in a salt it's usually smaller, and in an alloy it also counts how the atoms share the space.", "Our own script averages the atoms' charges, and gives any maximum of the density on a bond between two like atoms of a non-metal or metalloid to those atoms.", "Electrons between the atoms, as in an electride, count as an atom's unless the density has a maximum there."], "structure": {"cell": {"a": 4.384, "b": 21.049, "c": 4.264}, "sites": [["Y", "4c", 0, 0.1924, 0.25], ["Zr", "4c", 0, 0.5548, 0.25], ["Zr", "4c", 0, 0.9427, 0.25], ["Al", "4c", 0, 0.344, 0.25]], "relaxed_in": "r²SCAN", "starting_structure": "a calculated one from the Alexandria database"}, "values": {"mean_charges_e": {"Y": 1.5, "Zr": 0.2, "Al": -1.91}, "charges_of_unlike_sites_e": {"Zr1": 0.12, "Zr2": 0.29}, "mean_basin_volumes_Å3": {"Y": 19.2, "Zr": 22.2, "Al": 34.9}}, "ground_state": {"method": "r²SCAN", "program": "our DFT code", "energy_above_hull_meV_per_atom": 99, "magnetic_order": "none"}, "run_times": {"this_property": ["Our DFT code, r²SCAN single point with Bader charges (8 atoms, 480 k-points): 43 s on 4 vCPUs (AMD EPYC)."]}}